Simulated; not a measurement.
{"formula": "BaEr2Se4", "space_group": "Pnma", "property": "lattice thermal conductivity", "of": {"temperature_K": 300}, "method": {"name": "the phonons' Boltzmann equation with three-phonon, four-phonon and isotope scattering, and wave-like tunnelling between branches, on forces from r²SCAN+rVV10", "program": "Our DFT code, phono3py 4.13 and FourPhonon 1.3, with our own scripts for the force constants", "known_error": "In our test of r²SCAN near 300 K on 44 crystals that are bonded in three dimensions, it lay typically 13% above single crystals' measured values and 50% above polycrystals', and one in ten was off by a factor of 2."}, "notes": ["The conductivity is a mean over directions, for the perfect lattice as it is at 0 K, whether or not that survives to this temperature.", "The force constants were fitted to the forces in 50 randomly displaced supercells, with Born charges found by perturbation theory in our DFT code with r²SCAN.", "The strongest bonds set the cubic forces' share, which says little of a loosely held atom.", "The carriers' medians are weighted by the heat that each mode carries, and that of the free path needn't be the product of the other two. These medians follow whichever modes still carry the heat, so more scattering can raise them.", "The carriers' speed along a direction is only its part that way, and the figures that name no direction are of the mean.", "Branches are counted from the lowest at each wavevector.", "The phonons' mesh has 195 wavevectors, and a listed mode's share of the heat is that of all its equivalent wavevectors together. The modes nearest Γ also stand for the longer waves that the mesh misses, so their shares, and those of the lowest frequencies, depend on the mesh.", "Tunnelling between branches is in the conductivity, and is left out of the shares of the heat and of the medians.", "The 4f levels of Er, which scatter phonons and hold heat in a real crystal, are left out.", "An element's sites are numbered in the order in which the structure lists them.", "Wavevectors q are in the reciprocal axes of the conventional cell.", "Our tests of these vibrations against measurement had no crystal with a partly filled 4f shell in the core.", "The remaining notes are on the crystal's structure and ground state.", "Er is calculated as trivalent, with its 4f electrons held in the core, so their moment and levels are left out. Its PAW file is pslibrary's, regenerated with an added f projector that was set by agreement with VASP.", "The gap in r²SCAN+rVV10 is typically 20 to 30% too narrow, by our tests."], "values": {"conductivity_W_per_m_K": 2.5, "conductivity_by_axis_W_per_m_K": {"a": 1.8, "b": 3.9, "c": 1.9}, "isotopically_pure_conductivity_W_per_m_K": 2.6, "conductivity_in_100_nm_grains_W_per_m_K": 1.8, "conductivity_by_axis_within_one_100_nm_grain_W_per_m_K": {"a": 1.2, "b": 2.8, "c": 1.3}, "frequency_below_which_heat_is_carried_in_100_nm_grains_cm-1": {"50%": 50, "90%": 106}, "percent_of_heat_by_the_lowest_three_branches_in_100_nm_grains": 37, "lattice_thermal_diffusivity_mm2_per_s": 1.8, "isochoric_heat_capacity_MJ_per_m3_K": 1.43, "heat_carriers": {"median_free_path_nm": 30, "median_speed_km_per_s": 1.9, "median_lifetime_ps": 15, "percent_of_heat_capacity_that_carries_half_the_heat": 1.1}, "heat_carriers_along_the_best_direction": {"median_speed_km_per_s": 1.3, "median_lifetime_ps": 11, "percent_of_heat_capacity_that_carries_half_the_heat": 1.6}, "heat_carriers_along_the_worst_direction": {"median_speed_km_per_s": 1.4, "median_lifetime_ps": 22, "percent_of_heat_capacity_that_carries_half_the_heat": 0.38}, "frequency_below_which_heat_is_carried_cm-1": {"50%": 39, "90%": 91}, "percent_of_heat_by_frequency_cm-1": {"0 to 20": 16, "20 to 40": 35, "40 to 60": 23, "60 to 80": 12, "80 to 100": 6, "100 to 120": 3, "over 120": 5}, "percent_of_heat_by_branch": {"1": 18, "2": 17, "3": 14, "4": 5, "5": 7, "6": 4, "7 to 84": 35}, "modes_that_carry_the_most_heat": [{"branch": 3, "at": "q = (0, 1/13, 0)", "equivalent_wavevectors": 2, "frequency_cm-1": 25, "speed_km_per_s": 3.9, "lifetime_ps": 78, "percent_of_heat": 4.9}, {"branch": 3, "at": "q = (1/5, 1/13, 0)", "equivalent_wavevectors": 4, "frequency_cm-1": 31, "speed_km_per_s": 3.7, "lifetime_ps": 27, "percent_of_heat": 2.5}, {"branch": 2, "at": "q = (0, 1/13, 1/3)", "equivalent_wavevectors": 4, "frequency_cm-1": 20, "speed_km_per_s": 2.0, "lifetime_ps": 78, "percent_of_heat": 2.5}, {"branch": 3, "at": "q = (1/5, 0, 0)", "equivalent_wavevectors": 2, "frequency_cm-1": 20, "speed_km_per_s": 3.7, "lifetime_ps": 52, "percent_of_heat": 2.3}, {"branch": 5, "at": "q = (1/5, 0, 1/3)", "equivalent_wavevectors": 4, "frequency_cm-1": 35, "speed_km_per_s": 3.3, "lifetime_ps": 26, "percent_of_heat": 2.2}, {"branch": 1, "at": "q = (1/5, 1/13, 1/3)", "equivalent_wavevectors": 8, "frequency_cm-1": 23, "speed_km_per_s": 1.9, "lifetime_ps": 43, "percent_of_heat": 2.2}, {"branch": 5, "at": "q = (0, 1/13, 1/3)", "equivalent_wavevectors": 4, "frequency_cm-1": 39, "speed_km_per_s": 3.8, "lifetime_ps": 18, "percent_of_heat": 2.0}, {"branch": 2, "at": "q = (1/5, 1/13, 0)", "equivalent_wavevectors": 4, "frequency_cm-1": 18, "speed_km_per_s": 2.1, "lifetime_ps": 55, "percent_of_heat": 1.7}], "heat_capacity_weighted_anharmonic_linewidth_percent_of_frequency": 1.1, "cubic_forces_at_classical_thermal_displacements_percent_of_harmonic": 18, "four_phonon_percent_of_heat_carrying_phonons_scattering": 5, "tunnelling_percent_of_conductivity": 7}, "structure": {"cell": {"a": 12.664, "b": 4.136, "c": 14.964}, "sites": [["Ba", "4c", 0.2403, 0.25, 0.1653], ["Er", "4c", 0.0633, 0.25, 0.3914], ["Er", "4c", 0.0796, 0.25, 0.9006], ["Se", "4c", 0.0855, 0.25, 0.5766], ["Se", "4c", 0.294, 0.25, 0.8398], ["Se", "4c", 0.3749, 0.25, 0.5252], ["Se", "4c", 0.4754, 0.25, 0.2832]], "relaxed_in": "r²SCAN+rVV10", "starting_structure": "a measured one from the Crystallography Open Database"}, "ground_state": {"method": "r²SCAN+rVV10", "program": "our DFT code", "energy_above_hull_meV_per_atom": 0, "magnetic_order_without_4f_moments": "none"}, "notes_on_the_results": {"notes": ["The conductivity would be 5% higher without four-phonon scattering, and unchanged in the relaxation-time approximation.", "Our own correction for the longest sound waves, which phono3py's mesh samples poorly, gives 13% of the conductivity.", "The grains' walls are taken to scatter every phonon. The conductivity in grains includes 0.17 W/(m K) of tunnelling, which was calculated again with the walls' scattering added to the modes' widths. The values by axis within one grain include tunnelling.", "Tunnelling isn't calculated again for the mean values without four-phonon scattering and with one isotope of each element, but is held at 0.17 W/(m K).", "By the fitted force constants, the lowest optical mode at Γ is 37 cm⁻¹, moving the atoms mostly along a, with 48% of its kinetic energy on Er (31% on Er1 and 17% on Er2), 36% on Se (13% on Se4) and 16% on Ba; and the lowest mode of the waves that double the cell, at q = (0, 0, 1/2), is 21 cm⁻¹, moving the atoms mostly along a, with 44% of its kinetic energy on Er (23% on Er1 and 20% on Er2), 39% on Se (10% on Se1 and 10% on Se4) and 17% on Ba. Under 40 cm⁻¹ the fit can be off by tens of cm⁻¹, and can hide a weak instability. A mode can be low because its atoms are heavy, so these shares needn't show which atom is held most loosely.", "A separate calculation of its harmonic spectrum, by frozen waves, found no imaginary mode at its own wavevectors."]}, "run_times": {"this_property": ["Drawing of randomly displaced supercells: 2 s on 4 vCPUs (AMD EPYC).", "Our DFT code, r²SCAN+rVV10 single point, 54 runs: from 17 s (84 atoms, 4 k-points) to 7.5 min (140 atoms, 2×2×2 k-mesh) on 16 vCPUs, summing to 86 min.", "Our DFT code, r²SCAN DFPT permittivity and Born charges with their ground state (28 atoms, 24 k-points, 128-point k-mesh for the field's response in a reduced basis): 32 min on 16 vCPUs (Intel Xeon).", "phono3py and FourPhonon, phonon Boltzmann transport with three-phonon scattering and randomly sampled four-phonon processes, after a fit of force constants to given forces (28 atoms, 195 three-phonon q-points): 7.3 min on 16 vCPUs (AMD EPYC).", "Together these used 33 vCPU-hours."]}}